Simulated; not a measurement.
{"formula": "LaIr2", "space_group": "Fd-3m", "property": "formation and cohesive energy", "units": {"formation energy": "eV per atom", "cohesive energy": "eV per atom"}, "notes": ["The measured volume is a single paper's, mostly at room temperature, and other papers' can differ from it by 1 or 2%.", "These energies are for 0 K, without zero-point motion, and without spin–orbit coupling unless their method names it.", "The starting structure is a measured one from the Crystallography Open Database, with 6 atoms in the primitive cell.", "A method without structure_from relaxed the crystal itself. Its time sums all of its runs on this crystal, with any search of magnetic orders. A method with structure_from starts from that ground state, whose runs its time leaves out, and so does one with relaxed_again_from, which then relaxes the crystal by its own method. Runs on elements and free atoms, which many crystals share, are mostly left out too. Machines differ, so like runs' times can differ severalfold. K-points are counted before symmetry."], "calculated": {"learned potentials": [{"method": "MACE-MPA-0 (a learned potential that was trained on PBE), at its own relaxed structure and not DFT's", "program": "UPET 0.3.1; MACE 0.3.16; ASE 3.30", "values": {"formation energy": -0.722}, "vCPU_hours": 0.3, "longest_run": "The learned potentials MACE-MPA-0, PET-MAD, PET-OMat and PET-OMATPES, relaxation in each (4 atoms): 41 s on 4 vCPUs (AMD EPYC)", "time_is_shared_with": ["PET-MAD", "PET-OMATPES", "PET-OMat"]}, {"method": "PET-MAD (a learned potential that was trained on r²SCAN), at its own relaxed structure and not DFT's", "program": "UPET 0.3.1; MACE 0.3.16; ASE 3.30", "values": {"formation energy": -0.719}, "vCPU_hours": 0.3, "longest_run": "The learned potentials MACE-MPA-0, PET-MAD, PET-OMat and PET-OMATPES, relaxation in each (4 atoms): 41 s on 4 vCPUs (AMD EPYC)", "time_is_shared_with": ["PET-OMATPES", "PET-OMat", "MACE-MPA-0"]}, {"method": "PET-OMat (a learned potential that was trained on PBE), at its own relaxed structure and not DFT's", "program": "UPET 0.3.1; MACE 0.3.16; ASE 3.30", "values": {"formation energy": -0.726}, "vCPU_hours": 0.3, "longest_run": "The learned potentials MACE-MPA-0, PET-MAD, PET-OMat and PET-OMATPES, relaxation in each (4 atoms): 41 s on 4 vCPUs (AMD EPYC)", "time_is_shared_with": ["PET-MAD", "PET-OMATPES", "MACE-MPA-0"]}, {"method": "PET-OMATPES (a learned potential that was trained on r²SCAN), at its own relaxed structure and not DFT's", "program": "UPET 0.3.1; MACE 0.3.16; ASE 3.30", "values": {"formation energy": -0.795}, "vCPU_hours": 0.3, "longest_run": "The learned potentials MACE-MPA-0, PET-MAD, PET-OMat and PET-OMATPES, relaxation in each (4 atoms): 41 s on 4 vCPUs (AMD EPYC)", "time_is_shared_with": ["PET-MAD", "PET-OMat", "MACE-MPA-0"]}], "the local density approximation": [{"method": "LDA", "program": "our DFT code", "notes": ["Its PAW files were made for PBE, and in tests two programs' LDA formation energies typically differed by 0.01 eV per atom, and by 0.02 in oxides."], "values": {"formation energy": -0.703}, "volume_above_measured_percent": -3.7, "vCPU_hours": 0.063, "longest_run": "Our DFT code, LDA single point with band energies (6 atoms, 432 k-points, bands at 72 k-points): 12 s on 4 vCPUs (AMD EPYC)"}], "GGAs": [{"method": "AM05", "program": "VASP 6.6.1", "values": {"formation energy": -0.663}, "volume_above_measured_percent": -2.5}, {"method": "BLYP", "program": "our DFT code", "values": {"formation energy": -0.819}, "volume_above_measured_percent": 7.9, "vCPU_hours": 0.076, "longest_run": "Our DFT code, BLYP single point with band energies (6 atoms, 7×7×7 k-mesh, bands at 72 k-points): 15 s on 4 vCPUs (AMD EPYC)"}, {"method": "PBE", "program": "VASP 6.6.1", "values": {"formation energy": -0.715}, "volume_above_measured_percent": 2.0}, {"method": "PBE", "program": "our DFT code", "values": {"formation energy": -0.705}, "volume_above_measured_percent": 2.1, "vCPU_hours": 0.069, "longest_run": "Our DFT code, PBE single point with band energies (6 atoms, 7×7×7 k-mesh, bands at 72 k-points): 11 s on 4 vCPUs (AMD EPYC)"}, {"method": "PBEsol", "program": "our DFT code", "values": {"formation energy": -0.686}, "volume_above_measured_percent": -1.9, "vCPU_hours": 0.06, "longest_run": "Our DFT code, PBEsol single point with band energies (6 atoms, 432 k-points, bands at 72 k-points): 12 s on 4 vCPUs (AMD EPYC)"}, {"method": "PBEsol", "program": "VASP 6.6.1", "values": {"formation energy": -0.689}, "volume_above_measured_percent": -1.9}, {"method": "revPBE", "program": "our DFT code", "values": {"formation energy": -0.701}, "volume_above_measured_percent": 3.3, "vCPU_hours": 0.072, "longest_run": "Our DFT code, revPBE single point with band energies (6 atoms, 7×7×7 k-mesh, bands at 72 k-points): 13 s on 4 vCPUs (AMD EPYC)"}, {"method": "RPBE", "program": "our DFT code", "values": {"formation energy": -0.699}, "volume_above_measured_percent": 3.9, "vCPU_hours": 0.063, "longest_run": "Our DFT code, RPBE single point with band energies (6 atoms, 7×7×7 k-mesh, bands at 72 k-points): 13 s on 4 vCPUs (AMD EPYC)"}], "GGAs with dispersion forces": [{"method": "BEEF-vdW", "program": "VASP 6.6.1", "values": {"formation energy": -0.74}, "volume_above_measured_percent": 3.3}, {"method": "optB86b-vdW", "program": "VASP 6.6.1", "values": {"formation energy": -0.739}, "volume_above_measured_percent": 0.1}, {"method": "optB88-vdW", "program": "VASP 6.6.1", "values": {"formation energy": -0.796}, "volume_above_measured_percent": 2.3}, {"method": "PBE+D3", "program": "our DFT code", "values": {"formation energy": -0.705}, "volume_above_measured_percent": -1.0, "vCPU_hours": 0.07, "longest_run": "Our DFT code, PBE+D3 single point with band energies (6 atoms, 432 k-points, bands at 72 k-points): 14 s on 4 vCPUs (AMD EPYC)"}, {"method": "rev-vdW-DF2", "program": "VASP 6.6.1", "values": {"formation energy": -0.738}, "volume_above_measured_percent": 0.3}, {"method": "revPBE+D3", "program": "our DFT code", "values": {"formation energy": -0.678}, "volume_above_measured_percent": -2.2, "vCPU_hours": 0.067, "longest_run": "Our DFT code, revPBE+D3 single point with band energies (6 atoms, 432 k-points, bands at 72 k-points): 14 s on 4 vCPUs (AMD EPYC)"}, {"method": "rVV10", "program": "VASP 6.6.1", "values": {"formation energy": -0.731}, "volume_above_measured_percent": 5.6}, {"method": "vdW-DF-cx", "program": "VASP 6.6.1", "values": {"formation energy": -0.721}, "volume_above_measured_percent": -1.3}, {"method": "vdW-DF2", "program": "VASP 6.6.1", "values": {"formation energy": -0.846}, "volume_above_measured_percent": 11.9}, {"method": "vdW-DF3-opt2", "program": "VASP 6.6.1", "values": {"formation energy": -0.739}, "volume_above_measured_percent": 0.0}, {"method": "BEEF-vdW, with its ensemble's spread", "program": "VASP 6.6.1", "relaxed_again_from": "r²SCAN", "uncertainty_of_the_calculation": {"formation energy": 0.13}, "values": {"formation energy": -0.74}}], "meta-GGAs": [{"method": "LAK", "program": "VASP 6.6.1", "values": {"formation energy": -0.774}, "volume_above_measured_percent": 4.4, "notes_on_the_results": {"notes": ["Its formation energy is from double hcp La (space group P6_3/mmc, antiferromagnetic in LAK, unlike the real metal) and fcc Ir (space group Fm-3m)."]}}, {"method": "MS2", "program": "VASP 6.6.1", "values": {"formation energy": -0.668}, "volume_above_measured_percent": -2.1}, {"method": "revTPSS", "program": "VASP 6.6.1", "notes": ["In our tests this functional took one or more elements, which it isn't run on, to energies that seem too low by over 0.1 eV per atom. A compound could do the same."], "values": {"formation energy": -0.646}, "volume_above_measured_percent": -1.6}, {"method": "r²SCAN", "program": "our DFT code", "values": {"formation energy": -0.781, "cohesive energy": 6.84}, "volume_above_measured_percent": 0.6, "vCPU_hours": 0.092, "longest_run": "Our DFT code, r²SCAN single point with band energies (6 atoms, 7×7×7 k-mesh, bands at 72 k-points): 17 s on 4 vCPUs (AMD EPYC)"}, {"method": "r²SCAN", "program": "VASP 6.6.1", "values": {"formation energy": -0.786, "cohesive energy": 6.83}, "volume_above_measured_percent": 0.5}, {"method": "r²SCAN", "program": "ABINIT 10.8.3", "values": {"formation energy": -0.778}, "volume_above_measured_percent": 1.0}, {"method": "r²SCAN+D3", "program": "our DFT code", "values": {"formation energy": -0.782}, "volume_above_measured_percent": -0.7, "vCPU_hours": 0.084, "longest_run": "Our DFT code, r²SCAN+D3 single point with band energies (6 atoms, 432 k-points, bands at 72 k-points): 16 s on 4 vCPUs (AMD EPYC)"}, {"method": "r²SCAN+D4", "program": "our DFT code", "values": {"formation energy": -0.78}, "volume_above_measured_percent": -0.3, "vCPU_hours": 0.089, "longest_run": "Our DFT code, r²SCAN+D4 single point with band energies (6 atoms, 7×7×7 k-mesh, bands at 72 k-points): 14 s on 4 vCPUs (AMD EPYC)"}, {"method": "r²SCAN+rVV10", "program": "our DFT code", "values": {"formation energy": -0.768, "cohesive energy": 7.24}, "volume_above_measured_percent": -0.5, "vCPU_hours": 0.088, "longest_run": "Our DFT code, r²SCAN+rVV10 single point with band energies (6 atoms, 432 k-points, bands at 72 k-points): 13 s on 4 vCPUs (AMD EPYC)"}, {"method": "SCAN", "program": "VASP 6.6.1", "values": {"formation energy": -0.825}, "volume_above_measured_percent": -1.5}, {"method": "r²SCAN+rVV10, corrected for spin–orbit coupling", "program": "our DFT code", "structure_from": "r²SCAN+rVV10", "spin_orbit_shift_from": {"formation energy": "r²SCAN+rVV10+SOC in our DFT code", "cohesive energy": "r²SCAN+rVV10+SOC in our DFT code"}, "values": {"formation energy": -0.763, "cohesive energy": 6.72}, "vCPU_hours": 0.031, "longest_run": "Our DFT code, r²SCAN+rVV10+SOC single point with density of states (6 atoms, 6×6×6 k-mesh, 12×12×12 k-mesh for the density of states): 7 s on 16 vCPUs (AMD EPYC)"}, {"method": "r²SCAN, corrected for spin–orbit coupling", "program": "our DFT code", "structure_from": "r²SCAN", "spin_orbit_shift_from": {"formation energy": "r²SCAN+SOC in our DFT code", "cohesive energy": "r²SCAN+SOC in our DFT code"}, "values": {"formation energy": -0.775, "cohesive energy": 6.32}, "vCPU_hours": 0.022, "longest_run": "Our DFT code, r²SCAN+SOC single point with density of states (6 atoms, 6×6×6 k-mesh, 12×12×12 k-mesh for the density of states): 5 s on 16 vCPUs (AMD EPYC)"}], "hybrid functionals": [{"method": "B3LYP", "program": "our DFT code", "values": {"formation energy": -0.911}, "volume_above_measured_percent": 4.6, "vCPU_hours": 0.98, "longest_run": "Our DFT code, B3LYP relaxation (6 atoms, 5×5×5 k-mesh, 5 steps): 96 s on 16 vCPUs (AMD EPYC)"}, {"method": "HSE06", "program": "our DFT code", "values": {"formation energy": -0.786}, "volume_above_measured_percent": -0.7, "vCPU_hours": 0.58, "longest_run": "Our DFT code, HSE06 relaxation (6 atoms, 5×5×5 k-mesh, 5 steps): 45 s on 16 vCPUs (AMD EPYC)"}, {"method": "HSE06", "program": "VASP 6.6.1", "values": {"formation energy": -0.81}, "volume_above_measured_percent": -0.8}, {"method": "HSE06+D3", "program": "our DFT code", "values": {"formation energy": -0.833}, "volume_above_measured_percent": -4.8, "vCPU_hours": 0.68, "longest_run": "Our DFT code, HSE06+D3 relaxation (6 atoms, 5×5×5 k-mesh, 6 steps): 63 s on 16 vCPUs (AMD EPYC)"}, {"method": "HSEsol", "program": "our DFT code", "values": {"formation energy": -0.782}, "volume_above_measured_percent": -2.9, "vCPU_hours": 0.67, "longest_run": "Our DFT code, HSEsol single point (6 atoms, 5×5×5 k-mesh, spin-polarised): 40 s on 16 vCPUs (Intel Xeon)"}, {"method": "PBE0", "program": "our DFT code", "values": {"formation energy": -0.817}, "volume_above_measured_percent": -0.5, "vCPU_hours": 0.79, "longest_run": "Our DFT code, PBE0 relaxation (6 atoms, 5×5×5 k-mesh, 5 steps): 54 s on 16 vCPUs (AMD EPYC)"}, {"method": "r²SCAN0", "program": "our DFT code", "values": {"formation energy": -0.887}, "volume_above_measured_percent": -1.2, "vCPU_hours": 0.96, "longest_run": "Our DFT code, r²SCAN0 single point (6 atoms, 5×5×5 k-mesh, spin-polarised): 91 s on 16 vCPUs (Intel Xeon)"}, {"method": "r²SCANh", "program": "our DFT code", "values": {"formation energy": -0.824}, "volume_above_measured_percent": -0.1, "vCPU_hours": 0.83, "longest_run": "Our DFT code, r²SCANh relaxation (6 atoms, 5×5×5 k-mesh, 4 steps): 1.7 min on 16 vCPUs (Intel Xeon)"}, {"method": "HSE06, corrected for spin–orbit coupling", "program": "our DFT code", "structure_from": "HSE06", "spin_orbit_shift_from": {"formation energy": "r²SCAN+SOC in our DFT code"}, "values": {"formation energy": -0.779}, "vCPU_hours": 0.036, "longest_run": "Our DFT code, r²SCAN+SOC single point with density of states (6 atoms, 6×6×6 k-mesh, 12×12×12 k-mesh for the density of states): 8 s on 16 vCPUs (AMD EPYC)"}], "the RPA": [{"method": "RPA", "program": "VASP 6.6.1", "structure_from": "r²SCAN", "uncertainty_of_the_calculation": {"formation energy": 0.04}, "notes": ["The RPA's orbitals, r²SCAN's and not PBEsol's, were chosen here partly because they matched measured energies and volumes slightly better, in tests that may have included this crystal."], "values": {"formation energy": -0.68}}]}, "without_a_value": [{"methods": ["r²SCAN-L in VASP"], "why": "Our set-up doesn't run it."}, {"methods": ["OFR2 in VASP"], "why": "Our set-up doesn't run it."}, {"methods": ["AFQMC on cohesion, on r²SCAN in our DFT code"], "why": "Our set-up doesn't run it: AFQMC isn't set up for La, for want of an atomic dataset with which its Hartree–Fock and RPA parts are known to be sound."}, {"methods": ["diffusion Monte Carlo on cohesion, on r²SCAN in our DFT code"], "why": "Our set-up doesn't run it: As it's set up here, diffusion Monte Carlo takes only an insulator without moments, and this crystal isn't one."}]}